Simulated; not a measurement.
{"formula": "Pd14GaGe", "space_group": "Amm2", "property": "Bader charges", "method": {"name": "r²SCAN, with Bader's analysis of the density", "program": "our DFT code", "known_error": "In our tests on over 100 crystals, our DFT code's and VASP's mean charges of an element differed by 0.01 e in the median, and by about 0.3 e at most, in perchlorates, where our DFT code's match a calculation with all the electrons."}, "notes": ["Sites are numbered by element in the order of the structure's list, and are given only where an element's atoms differ by 0.05 e or more.", "A Bader charge is not an oxidation state: in a salt it's usually smaller, and in an alloy it also counts how the atoms share the space.", "Our own script averages the atoms' charges, and gives any maximum of the density on a bond between two like atoms of a non-metal or metalloid to those atoms.", "Electrons between the atoms, as in an electride, count as an atom's unless the density has a maximum there."], "values": {"mean_charges_e": {"Pd": -0.09, "Ga": 0.73, "Ge": 0.54}, "charges_of_unlike_sites_e": {"Pd1": -0.04, "Pd2": -0.05, "Pd3": -0.04, "Pd4": -0.06, "Pd5": -0.03, "Pd6": -0.17, "Pd7": -0.14}, "mean_basin_volumes_Å3": {"Pd": 15.3, "Ga": 11.2, "Ge": 12.7}}, "structure": {"cell": {"a": 8.884, "b": 5.812, "c": 9.234}, "sites": [["Pd", "2a", 0, 0, 0], ["Pd", "2a", 0, 0, 0.4969], ["Pd", "4c", 0.2451, 0, 0.6853], ["Pd", "4c", 0.2462, 0, 0.1895], ["Pd", "4d", 0, 0.2486, 0.7518], ["Pd", "4e", 0.5, 0.249, 0.6509], ["Pd", "8f", 0.2713, 0.2466, 0.9362], ["Ga", "2b", 0.5, 0, 0.389], ["Ge", "2b", 0.5, 0, 0.8845]], "relaxed_in": "r²SCAN", "starting_structure": "a calculated one from the Alexandria database"}, "ground_state": {"method": "r²SCAN", "program": "our DFT code", "energy_above_hull_meV_per_atom": 66, "magnetic_order": "none"}, "run_times": {"this_property": ["Our DFT code, r²SCAN single point with Bader charges (16 atoms, 1,008 k-points): 62 s on 16 vCPUs (Intel Xeon)."]}}